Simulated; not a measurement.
{"formula": "ScFe4Ge2", "space_group": "P4_2/mnm", "property": "magnetocrystalline anisotropy and orbital moments", "method": {"name": "r²SCAN with spin–orbit coupling, in the projected form, by second variation, summed by tetrahedra, without the spins' canting", "program": "dft", "known_error": "On 20 ferromagnetic metals in our tests, given their measured structures and orders, it had the measured easy direction for 16 and the anisotropy constant within a factor of two for 10, but another order can reverse its sign. r²SCAN has no unique form for spins that can tilt. On 60 random magnets with small cells, in the DFT code but with smearing, older PAW data and coarser k-meshes, the spin–orbit part in its multicollinear form, which we trust less, differed from the projected form's by a median of 21%, and had the other sign for 6."}, "notes": ["The anisotropy is for 0 K, and includes the dipolar energy. We haven't tested the orbital moments against measurements.", "The remaining notes are on the crystal's structure and ground state.", "r²SCAN puts the magnetic metals Cr, Fe and Co too low in energy beside many of their compounds, so one that has been made can seem unstable, most of all where that element is among its competing phases.", "r²SCAN can give a metal moments that are too large, or that the real one lacks, and can choose the wrong order."], "caution": "The crystal's structure or ground state is in some doubt; see the notes after the results.", "structure": {"cell": {"a": 7.052, "c": 3.997}, "sites": [["Sc", "2a", 0, 0, 0], ["Fe", "8i", 0.1407, 0.6006, 0], ["Ge", "4f", 0.29, 0.29, 0]], "relaxed_in": "r²SCAN", "starting_structure": "a calculated one, made by putting other elements into a structure from the Materials Project or the Crystallography Open Database and relaxing it with the learned potential PET-OMat"}, "values": {"anisotropy_constant_MJ_per_m3": -0.13, "anisotropy_energy_meV_per_magnetic_atom": -0.021, "easy_plane_at_right_angles_to": "c", "direction_is_clear_of_the_k_point_error": true, "orbital_moments_μB": {"spins along c": {"Fe": 0.058}, "spins along a": {"Fe": 0.058}}}, "ground_state": {"method": "r²SCAN", "program": "dft", "energy_above_hull_meV_per_atom": 74, "magnetic_order": "antiferromagnetic"}, "notes_on_the_results": {"notes": ["In the calculated order, spins are parallel out to 2.58 Å, and opposed in half of the Fe–Fe pairs at 2.64 Å. The real crystal's pattern can be another.", "Spin–orbit coupling is added to the collinear state by second variation. In r²SCAN the spin moments within atomic spheres are Fe ±2.61 μB.", "The spins lie in the plane at right angles to c. Along c they cost 0.0207 meV per magnetic atom more, so K = −0.133 MJ/m³, to within about 0.009 from the k-points and how they are summed.", "In meV per magnetic atom, the energy along a less that along c is made of +0.029 from spin–orbit coupling in second variation with smearing, +0.001 from removing the smearing and −0.050 from the dipolar fields between the atoms (without a sample's shape). Half the change in each element's spin–orbit energy is Sc +0.000, Fe +0.039, Ge −0.012. That splits what two elements cause together equally between them, and would add up to the first part if second order were exact.", "Orbital moments are means over a site's atoms, projected on orthogonalised (Löwdin) atomic orbitals, in second variation, and positive where parallel to the atom's spin.", "The dipolar part is summed over the spin density of the run without spin–orbit coupling. It leaves out each atom's field on itself, taking an atom to be all the points that lie nearest to it. With touching spheres as the atoms, it would be −0.049 meV per magnetic atom, in place of −0.050.", "In its projected form, r²SCAN sees the spin density only along the direction that is being tested, so a tilt of the spins away from that direction has no exchange field. Symmetry lets the spins cant when they lie along some of these directions. The projected form leaves out the energy of that canting, which can exceed the whole anisotropy, and reverse its sign.", "The finest k-mesh has 1,000 points. The directions' energies are summed on it by tetrahedra, which have no smearing but converge more slowly with the k-mesh. The density, the spin and orbital moments and the elements' shares have a Gaussian smearing of 0.1 eV. The PAW data and the cutoff, of 561 eV, are the defaults of the DFT code.", "The remaining notes are on the crystal's structure and ground state.", "In its magnetic order, a distortion shifts atoms by up to 0.03 Å, which is averaged out in the structure that is given."]}, "run_times": {"this_property": ["r²SCAN single point (28 atoms, 5×5×5 k-mesh, spin-polarised): 54 s on 8 vCPUs (Intel Xeon).", "NumPy and SciPy, dipolar sum over the spin density: 20 s on 8 vCPUs (Intel Xeon).", "r²SCAN single point with force-theorem magnetic anisotropy, continued from the converged state (28 atoms, 5×5×5 k-mesh, 10×10×10 k-mesh for the non-self-consistent bands, spin-polarised): 13 min on 8 vCPUs (Intel Xeon).", "Together these used 1.9 vCPU-hours."]}}